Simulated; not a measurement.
{"material": "amorphous Sc₂O₃ on Si₃Ge", "family": "amorphous insulators on silicon, germanium and other cubic channels", "design": {"channel": "Si3Ge", "host": "Sc", "guest": null, "share": 0.4, "nitrogen": 0}, "what": "band alignment of amorphous Sc₂O₃ and Si₃Ge(001), as the mean of 9 stacks", "method": "A stack is periodic, with two abrupt interfaces on Si₃Ge(001), and has no native oxide, interlayer or hydrogen. No fixed charge is added. The insulator has just enough extra anions to take the electrons of the faces' cut bonds. The channel is an unstrained, ordered cell of eight atoms, and not a random alloy. The insulator was melted and quenched between the faces by the learned potential PET-MAD, with every mass set to 25 u, under restraints that keep the channel whole, its back bonds free of anions, the anions apart and the film unpolarised. Then r²SCAN relaxed it for up to about eight steps at one k-point, with the channel's inner planes held, and lined up the two sides by the potentials at their atoms. The insulator's edges are medians over 5 cells of the glass alone, which PET-MAD quenched and r²SCAN relaxed. They are from PBE0 with 1/ε∞ of exact exchange, in one snapshot of PET-MAD's zero-point and 300 K vibrations. The channel's edges are HSE06's at r²SCAN's lattice, with the valence edge raised as spin–orbit coupling raises r²SCAN's. The code is our DFT code, but for the channel's lattice and spin–orbit shift and the glass's ε∞, which are VASP's. VASP is version 6.6.1, in our patched build r9 for the channel, and our patched build r10 for the permittivity. Stacks and cells of the glass are tested by their structures, with limits of our own, and those that fail are left out of the means. A stack fails if no chain of bonds leads through its insulator, if it holds a molecule of N₂, or if it partly crystallised. A cell of the glass fails for either of the last two reasons, and also counts as partly crystallised if neighbouring cations' bond-order vectors q₆ overlap by over 0.5 on average. One with a bond between two anions is also run in r²SCAN on 2×2×2 k-points, and fails unless it has a gap of at least 0.5 eV there. Any that fail several tests are counted under only one. The method's own check against measurements was made without these tests. In 1 of the 5 cells of the glass that count, the conduction edge passes over a different number of empty levels in the snapshot than at rest, so its shift with the vibrations is partly a change of level. PET-MAD gives forces in two ways, as the gradient of its energy and by a quicker direct prediction, which needn't agree with it. The glass alone was quenched with the gradient. The stacks, and the glasses in the method's own check against measurements, were quenched with the direct forces. On average, the middles of the stacks' films are 93% as dense as the glass. The optical permittivity is from r²SCAN in VASP.", "check_against_measurements": {"summary": "This method failed its check, against internal photoemission from one group on 12 channels and photoemission from seven groups on silicon. Between channels, a change in the insulator's conduction edge over the channel's valence edge was 0.68 eV off (root mean square), where 0.5 was allowed and predicting no change gives 0.70. A change of insulator was 0.69 eV off for electrons, against 0.64, and 0.87 for holes, against 0.92. Without silica, both were about twice as far off as predicting no change. Against internal photoemission, the conduction edges of insulators other than silica lay 0.5 eV too low on silicon, on average, and 0.5 eV too high on germanium. Barriers for holes were 0.7 eV too high on average, and Al₂O₃'s and HfO₂'s on silicon 0.9 to 2.3 eV too high. Nine of the alloy channels weren't compared, SiGe among them. The channel's gap, which the barrier for electrons subtracts, is unchecked, as are the density, the permittivity and the bonds.", "properties": {}}, "caveats": ["The potential feels no long-range field, and it sets where the ions near the interface end up, and so the interface's dipole. Melting eight pairs again in r²SCAN moved their mean barriers by up to 0.7 eV, and the standard errors leave that out.", "A stack has a gap if r²SCAN gives it over 0.3 eV at its one k-point. The others are averaged in, and the mean is unsound if they are the majority.", "By our own rule, a cell is partly crystallised if its cations' strongest Bragg peak is over half a perfect crystal's. Glassy ones have 0.15 to 0.4 of it, and some lie between.", "The hybrid's gaps of these glasses can miss those of real films by about 2 eV either way. Silica's is 9.9 eV against a measured 8.9 (Afanas'ev and Stesmans, 2000)."], "against_photoemission": "This very pair wasn't compared. In the check's Sc₂O₃ on Si, the insulator's conduction edge over the channel's valence edge is 0.33 eV below one group's measured value, and the barrier for holes is 0.51 eV above what follows from that group's gap of the insulator. This design may miss by another amount.", "percent_of_stacks_with_a_gap": 88.889, "channel_gap_ev": 0.915, "values": {"electron_barrier_ev": 1.942, "hole_barrier_ev": 2.944, "insulator_gap_ev": 5.801, "density_g_cm3": 3.718, "optical_permittivity": 4.258}, "standard_errors_of_sampling": {"electron_barrier_ev": 0.139, "hole_barrier_ev": 0.112, "insulator_gap_ev": 0.154, "density_g_cm3": 0.042, "optical_permittivity": 0.049}, "standard_deviation_between_stacks_ev": 0.273, "with_the_glass_edges_from": {"r2scan": {"electron_barrier_ev": 1.357, "hole_barrier_ev": 2.047}, "hse06": {"electron_barrier_ev": 1.853, "hole_barrier_ev": 2.715}, "dielectric_dependent_pbe0_at_rest": {"electron_barrier_ev": 2.177, "hole_barrier_ev": 3.038}}, "tests_of_the_structures": {"stacks": {"calculated": 10, "passed": 9, "partly_crystallised": 1}, "cells_of_the_glass": {"calculated": 6, "passed": 5, "partly_crystallised": 1}}, "definitions": "The barrier for holes is the channel's valence edge less the insulator's, and that for electrons is the insulator's conduction edge less the channel's. By our own rule, the glass's valence edge passes over one filled level for every 20 anions, which in oxides usually puts it 0.2 to 0.7 eV under the highest, and with nitrogen can put it further. Its conduction edge passes over up to as many empty levels that are spread over fewer than ten atoms.", "run_times": ["r²SCAN and HSE06 on the channel's crystal in our DFT code (8 atoms): 120 s on 16 vCPUs (Intel Xeon).", "melt and quench of the insulator on the channel with PET-MAD, 10 runs (224 atoms): 526 to 924 s each on 16 vCPUs (Intel Xeon).", "r²SCAN relaxation of the stack in our DFT code, 10 runs (224 atoms): 149 to 356 s each on 16 vCPUs (AMD EPYC).", "melt, quench and vibrations of the glass with PET-MAD, on its energy's gradient, 6 runs (105 atoms): 5,042 to 5,521 s each on 4 vCPUs (AMD EPYC).", "r²SCAN relaxation of the glass in our DFT code, 6 runs (105 atoms): 100 to 505 s each on 16 vCPUs (AMD EPYC, Intel Xeon).", "levels of the glass in our DFT code, once with HSE06 and twice with dielectric-dependent PBE0, 6 runs (105 atoms): 187 to 273 s each on 16 vCPUs (AMD EPYC)."]}